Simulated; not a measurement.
{"formula": "Zr2TiNi3PdAs4", "space_group": "Pm", "property": "Bader charges", "method": {"name": "r²SCAN, with Bader's analysis of the density", "program": "our DFT code", "known_error": "In our tests on over 100 crystals, our DFT code's and VASP's mean charges of an element differed by 0.01 e in the median, and by about 0.3 e at most, in perchlorates, where our DFT code's match a calculation with all the electrons."}, "notes": ["Sites are numbered by element in the order of the structure's list, and are given only where an element's atoms differ by 0.05 e or more.", "A Bader charge is not an oxidation state: in a salt it's usually smaller, and in an alloy it also counts how the atoms share the space.", "Our own script averages the atoms' charges, and gives any maximum of the density on a bond between two like atoms of a non-metal or metalloid to those atoms.", "Electrons between the atoms, as in an electride, count as an atom's unless the density has a maximum there."], "values": {"mean_charges_e": {"Zr": 1.64, "Ti": 1.42, "Ni": -0.2, "Pd": -0.46, "As": -0.91}, "charges_of_unlike_sites_e": {"Zr1": 1.59, "Zr2": 1.68, "Ni1": -0.17, "Ni2": -0.22, "Ni3": -0.21, "As1": -0.7, "As2": -0.89, "As3": -1.09, "As4": -0.96}, "mean_basin_volumes_Å3": {"Zr": 13.5, "Ti": 10.5, "Ni": 12.9, "Pd": 18.7, "As": 20.6}}, "structure": {"cell": {"a": 6.405, "b": 3.796, "c": 7.298, "beta": 90.18}, "sites": [["Zr", "1a", 0, 0, 0], ["Zr", "1b", 0.0662, 0.5, 0.3854], ["Ti", "1a", 0.5127, 0, 0.879], ["Ni", "1a", 0.9056, 0, 0.634], ["Ni", "1b", 0.1541, 0.5, 0.7501], ["Ni", "1b", 0.6891, 0.5, 0.1284], ["Pd", "1a", 0.392, 0, 0.2661], ["As", "1a", 0.2934, 0, 0.5959], ["As", "1a", 0.7739, 0, 0.322], ["As", "1b", 0.304, 0.5, 0.0513], ["As", "1b", 0.7734, 0.5, 0.7946]], "relaxed_in": "r²SCAN", "starting_structure": "a calculated one from the Open Quantum Materials Database"}, "ground_state": {"method": "r²SCAN", "program": "our DFT code", "energy_above_hull_meV_per_atom": 28, "magnetic_order": "none"}, "run_times": {"this_property": ["Our DFT code, r²SCAN single point with Bader charges (11 atoms, 500 k-points): 31 s on 16 vCPUs (AMD EPYC)."]}}